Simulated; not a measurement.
{"molecule": "BCl(NH2)2", "what": "The cross section and rate for the ionisation of diaminochloroborane by electrons, with its polarisability, in the gas", "formula": "H4BClN2", "ligands": {"NH2": "amido"}, "about": "Each species is calculated as one molecule in vacuum, in its lowest form found. Molecules are chosen to fill series, and some have never been made.", "series": ["The ions of MCl(NH2)2, in the gas", "The ions of B(NH2)2X, in the gas", "The ions of BClX2, in the gas", "The ions of BCl₃₋ₙ(NH2)ₙ, in the gas", "The ions of BCl(NH2)ₙ, in the gas"], "method": {"structure": "The lowest form found of the neutral, a singlet, from starts that the learned potential OrbMol-v2 proposed. It was relaxed in ωB97X-D3(BJ), in PySCF.", "cross_section": "The binary-encounter-Bethe (BEB) model of Kim and Rudd (Phys. Rev. A 50, 3954), a formula with no fitted constant, on the binding and kinetic energies of Hartree–Fock orbitals from PySCF 2.15.1. Those are in def2-TZVP. The level with the largest share (100%) of the orbital that ωB97X-D3(BJ)'s ion lacks is moved to ωB97M-V's vertical ionisation energy, as is any that lies above that, and the others keep Hartree–Fock's energies, which are often too deep. The rates depend strongly on those levels, so they're rougher than the peak. It's the total over all the ions that a collision gives, but leaves out excitation followed by autoionisation. Orbitals of like energies are listed together. Atoms beyond Ne have that basis uncontracted, and SBKJC core potentials, after Huo and Kim (Chem. Phys. Lett. 319, 576). Ionisation from those cores is left out.", "on_G₀W₀'s_levels": "The same sum, on ωB97X-D3(BJ)'s orbitals in that basis, with their binding energies from PySCF's G₀W₀ (density-fitted, by analytic continuation), and with no level moved. Each estimates a band of the photoelectron spectrum, without spin–orbit coupling, though beyond about 20 eV a real band often breaks up into satellites. Levels that DFT puts deeper than 40 eV only keep DFT's energies, and are marked so. A level's make-up is Löwdin's, in the free atoms' orbitals.", "dipole_and_polarisability": "ωB97M-V without its VV10 term, in PySCF, with all electrons in x2c-TZVPPall and diffuse functions. The polarisability is the electronic part alone, from the dipole in small static fields."}, "checks_against_measurements": ["On 13 measured peak cross sections of main-group molecules (etchants, CO2 and halides of Si, Ga, Ge and Sn), BEB on Hartree–Fock's levels is off by a mean of 1.54 Å² (20.6%), and it misses the limits that were set beforehand (20% in values, 50% in their differences, and 85% of those with the right sign). Its mean signed error is -9.8%, and its largest is 3.71 Å². Its differences between related molecules are 38% off, and 10 of the 11 that are clearly not zero have the right sign. On those 13, BEB on G₀W₀'s levels is off by 22.7%, and misses the limits too. On 7 more (alcohols, oxides of nitrogen and C2H2), which are too few to judge, the two are off by 12.5% and 20.6%, or 16.1% and 19.5% with a rough value for SiMe4.", "The rates, and the cross sections away from the peak, aren't checked.", "On 240 measured photoelectron bands up to 20 eV, of 50 small closed-shell molecules with no metal (matched in order), G₀W₀ is off by a mean of 0.24 eV (1.6%) and at most 1.0 eV, which passes the limit of 3% that was set beforehand. On 58 measured first bands of closed shells, many with heavy atoms, G₀W₀ is off by a mean of 0.15 eV (1.3%) and at most 0.5 eV, which passes the limit of 3% that was set beforehand. Radicals' aren't checked.", "On 16 measured polarisabilities (of hydrides, halides, three metallocenes and OsO4), ωB97M-V is off by a mean of 0.31 Å³ (3.6%), which passes the limit of 6% that was set beforehand, as do its trends. It had no case like this one, so this counts as unchecked."], "vertical_ionisation_energy_eV": {"ωB97M-V": 9.81, "PBE0-D3(BJ)": 9.59, "r²SCAN-D4": 9.44, "B2GP-PLYP-D3(BJ)": 9.79, "CCSD(T)": 9.88}, "Hartree–Fock_orbitals_[binding_eV,kinetic_eV,electrons]": [[10.8, 43.0, 2, "moved to the ionisation energy"], [11.6, 29.6, 2], [12.0, 25.1, 2], [13.8, 28.9, 2], [14.3, 29.6, 2], [16.7, 42.6, 2], [18.5, 36.3, 2], [18.9, 33.5, 2], [19.7, 39.7, 2], [29.2, 18.1, 2], [31.0, 51.5, 2], [32.2, 47.0, 2], [208.1, 296.7, 2], [423.0, 601.7, 4]], "BEB_cross_section_Å²": {"10 eV": 0.0207, "12 eV": 0.291, "15 eV": 1.32, "20 eV": 3.33, "30 eV": 6.46, "50 eV": 9.16, "70 eV": 9.79, "100 eV": 9.58, "200 eV": 7.64, "500 eV": 4.49, "1000 eV": 2.72}, "its_peak": {"eV": 76, "Å²": 9.81}, "BEB_rate_coefficient_for_Maxwellian_electrons_m³_per_s": {"kT = 2 eV": {"value": 2.1e-16, "with_the_methods'_highest_and_lowest_ionisation_energies": [2e-16, 2.4e-16]}, "kT = 3 eV": {"value": 1.8e-15, "with_the_methods'_highest_and_lowest_ionisation_energies": [1.7e-15, 1.9e-15]}, "kT = 5 eV": {"value": 1.2e-14, "with_the_methods'_highest_and_lowest_ionisation_energies": [1.2e-14, 1.3e-14]}, "kT = 10 eV": {"value": 6.5e-14, "with_the_methods'_highest_and_lowest_ionisation_energies": [6.5e-14, 6.7e-14]}}, "on_G₀W₀'s_levels": {"G₀W₀_levels_[binding_eV,kinetic_eV,electrons,make-up]": [[10.0, 44.4, 2, "100% N 2p"], [11.0, 30.7, 2, "64% Cl 3p, 34% N 2p"], [11.5, 25.6, 2, "94% Cl 3p"], [12.9, 28.1, 2, "43% N 2p, 30% Cl 3p"], [13.6, 30.5, 2, "65% Cl 3p"], [15.6, 43.7, 2, "68% N 2p"], [17.4, 36.8, 2, "65% N 2p, 25% H 1s"], [17.8, 34.1, 2, "57% N 2p, 23% H 1s"], [18.2, 40.2, 2, "65% N 2p"], [24.9, 19.2, 2, "72% Cl 3s"], [27.1, 52.4, 2, "60% N 2s, 23% H 1s"], [28.0, 46.9, 2, "54% N 2s, 22% H 1s"], [187.4, 296.2, 2, "99% B 1s", "DFT's"], [391.8, 601.3, 4, "100% N 1s", "DFT's"]], "BEB_cross_section_Å²": {"10 eV": 0.00152, "12 eV": 0.388, "15 eV": 1.61, "20 eV": 3.9, "30 eV": 7.3, "50 eV": 10.2, "70 eV": 10.8, "100 eV": 10.5, "200 eV": 8.27, "500 eV": 4.84, "1000 eV": 2.93}, "its_peak": {"eV": 74, "Å²": 10.8}, "BEB_rate_coefficient_for_Maxwellian_electrons_m³_per_s": {"kT = 2 eV": 2.4e-16, "kT = 3 eV": 2.1e-15, "kT = 5 eV": 1.4e-14, "kT = 10 eV": 7.4e-14}, "agreement": "Its first level, at 9.98 eV, is 2% above ωB97M-V's vertical ionisation energy. Its peak is 10% above that on Hartree–Fock's levels, and its rate at kT = 3 eV is 18% above theirs."}, "in_ωB97M-V": {"dipole_moment_D": 2.78, "mean_polarisability_Å³": 7.03}, "atoms_in_ωB97X-D3(BJ)_Å": "B 0.000 0.000 0.000; Cl 0.478 -1.073 -1.355; N 0.342 -0.401 1.307; H 0.117 0.132 2.128; H 0.836 -1.256 1.485; N -0.691 1.186 -0.316; H -0.913 1.432 -1.264; H -1.000 1.849 0.372", "run_times": ["ωB97X-D3(BJ) relaxations of a neutral species, with its vibrations, and its single points in four functionals and with spin–orbit coupling, and its ions at that structure, its Hartree–Fock orbitals and its dipole in small fields, in PySCF (8 atoms): 331 s on 4 vCPUs (AMD EPYC).", "ωB97X-D3(BJ) single points of a neutral and its cation, with the neutral's Hartree–Fock orbitals and G0W0 levels, in PySCF (8 atoms): 31 s on 4 vCPUs (AMD EPYC)."]}